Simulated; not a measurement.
{"formula": "Pd12InSb3", "space_group": "P4/mmm", "property": "electric field gradients and quadrupole couplings", "method": {"name": "r²SCAN", "program": "our DFT code", "known_error": "In our tests on 74 crystals, 83 quadrupole couplings of various elements lay typically 10% from the measured ones, and within 25% four times in five, though small ones can be far off."}, "notes": ["The gradients are for atoms at rest. Vzz is the tensor's principal value of largest size. A coupling is the size of eQVzz/h, for the isotope's tabulated quadrupole moment Q (Stone, IAEA, INDC(NDS)-0833, 2021). A site's number counts its element's sites in the structure's order.", "Spin–orbit coupling is left out, which can move the gradients at and beside In and Sb. In our tests it moved some heavy elements' by next to nothing, and Bi's in Bi₂Se₃ by over half."], "caution": "Some of these results are doubtful; see the notes after them.", "values": {"sites": {"Pd1": {"Vzz_1e21_V_per_m2": -5.57, "asymmetry": 0.0, "isotope": "105Pd", "quadrupole_coupling_size_MHz": 89.0, "highest_NQR_line_MHz": 26.7}, "Pd2": {"Vzz_1e21_V_per_m2": -8.48, "asymmetry": 0.0, "isotope": "105Pd", "quadrupole_coupling_size_MHz": 135, "highest_NQR_line_MHz": 40.6}, "Pd3": {"Vzz_1e21_V_per_m2": -8.74, "asymmetry": 0.0, "isotope": "105Pd", "quadrupole_coupling_size_MHz": 139, "highest_NQR_line_MHz": 41.8}, "Pd4": {"Vzz_1e21_V_per_m2": -7.8, "asymmetry": 0.17, "isotope": "105Pd", "quadrupole_coupling_size_MHz": 124, "highest_NQR_line_MHz": 37.1}, "Pd5": {"Vzz_1e21_V_per_m2": -8.79, "asymmetry": 0.05, "isotope": "105Pd", "quadrupole_coupling_size_MHz": 140, "highest_NQR_line_MHz": 42.1}, "In": {"Vzz_1e21_V_per_m2": 0.88, "asymmetry": 0.0, "isotope": "115In", "quadrupole_coupling_size_MHz": 16.5, "highest_NQR_line_MHz": 2.74}, "Sb1": {"Vzz_1e21_V_per_m2": 1.39, "asymmetry": 0.0, "Vzz_axis": "along c", "isotope": "121Sb", "quadrupole_coupling_size_MHz": 18.2, "highest_NQR_line_MHz": 5.46}, "Sb2": {"Vzz_1e21_V_per_m2": 1.1, "asymmetry": 0.0, "Vzz_axis": "along c", "isotope": "121Sb", "quadrupole_coupling_size_MHz": 14.4, "highest_NQR_line_MHz": 4.32}}}, "structure": {"cell": {"a": 4.02, "c": 16.013}, "sites": [["Pd", "1a", 0, 0, 0], ["Pd", "1b", 0, 0, 0.5], ["Pd", "2g", 0, 0, 0.2525], ["Pd", "4i", 0, 0.5, 0.1258], ["Pd", "4i", 0, 0.5, 0.3753], ["In", "1c", 0.5, 0.5, 0], ["Sb", "1d", 0.5, 0.5, 0.5], ["Sb", "2h", 0.5, 0.5, 0.2455]], "relaxed_in": "r²SCAN", "starting_structure": "a calculated one from the Alexandria database"}, "ground_state": {"method": "r²SCAN", "program": "our DFT code", "energy_above_hull_meV_per_atom": 35, "magnetic_order": "none"}, "notes_on_the_results": {"notes": ["At Sb2, a coarser mesh of k-points changes the gradient by 5%.", "By Löwdin's projections, Sb1's p orbital along the axis of Vzz holds 1.02 electrons, and the two across it 1.04 each on average; Sb2's p orbital along the axis of Vzz holds 1.02 electrons, and the two across it 1.04 each on average. These counts move charge from anions to cations, so they compare only between sites with like neighbours, and to about 0.03 electron. In our tests an imbalance of under 0.2 electron followed the gradient poorly.", "The gradient at Pd1, Pd2, Pd3, Pd4 and Pd5 is what is left of large parts that cancel. In our repeats of gradients over 0.3 × 10²¹ V/m² that passed our other checks, our DFT code's and VASP's sizes differed by over a quarter at 3 of 36 sites of Pd and 12 of 55 of Pt.", "At Pd1, Pd2, Pd3, Pd4, Pd5 and In, a coarser mesh of k-points may change the gradient by up to a quarter, or by 0.04 × 10²¹ V/m² where it is small."]}, "run_times": {"this_property": ["Our DFT code, r²SCAN single point with electric field gradients (16 atoms, 726 k-points): 27 s on 16 vCPUs (Intel Xeon).", "Our DFT code, r²SCAN single point with electric field gradients (16 atoms, 324 k-points): 22 s on 4 vCPUs (AMD EPYC).", "Our DFT code, r²SCAN single point (16 atoms, 864 k-points): 62 s on 16 vCPUs (Intel Xeon).", "Together these used 25 vCPU-minutes."]}}